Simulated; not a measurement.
{"formula": "Mg3In2Sn", "space_group": "P4/mmm", "property": "plasma frequency and Fermi velocity", "method": {"name": "r²SCAN", "program": "The DFT code and BoltzTraP2 26.3.1", "known_error": "In our tests on 28 metals, its plasma frequencies missed the measured ones by 13% in the median and were mostly too high, most of all in the magnets Fe and FeSn, at 1.7 and 2.6 times the measured."}, "notes": ["BoltzTraP2 interpolated the bands from 6468 irreducible k-points. The sums over the Fermi surface are at 300 K, without spin–orbit coupling. The plasma frequency is Drude's, unscreened. All electrons are taken to have one mean free path λ, which isn't calculated. Correlations that make electrons heavier are left out."], "structure": {"cell": {"a": 3.244, "c": 13.071}, "sites": [["Mg", "1a", 0, 0, 0], ["Mg", "2g", 0, 0, 0.3308], ["In", "2h", 0.5, 0.5, 0.1658], ["Sn", "1d", 0.5, 0.5, 0.5]], "relaxed_in": "r²SCAN", "starting_structure": "a calculated one from the Alexandria database"}, "values": {"plasma_frequency_eV": 8.84, "rms_fermi_velocity_1e5_m_per_s": 13.8, "resistivity_times_mean_free_path_1e-16_ohm_m2": 9.02, "lowest_plasma_frequency_eV": 7.33, "highest_plasma_frequency_eV": 9.51, "resistivity_times_mean_free_path_along_best_axis_1e-16_ohm_m2": 8.07, "resistivity_times_mean_free_path_along_worst_axis_1e-16_ohm_m2": 11.8}, "ground_state": {"method": "r²SCAN", "program": "dft", "energy_above_hull_meV_per_atom": 68, "magnetic_order": "none"}, "notes_on_the_results": {"notes": ["The plasma frequency is 9.51 eV in the ab plane and 7.33 along c, with a root mean square of 8.84. On their own k-mesh, these sums have 0.36 states per eV and atom at the Fermi level.", "The resistivity times λ is 8.07 × 10⁻¹⁶ Ω m² in the ab plane and 11.8 along c, with a harmonic mean of 9.02."]}, "run_times": {"this_property": ["r²SCAN single point with band energies, 2 runs (6 atoms, 324 k-points): 11 s (bands at 70 k-points) and 12 s (bands at 162 k-points) on 4 vCPUs (AMD EPYC).", "r²SCAN single point with band energies, 10 runs (6 atoms, 324 k-points): from 7 s (bands at 320 k-points) to 30 s (bands at 3,234 k-points) on 16 vCPUs (AMD EPYC), summing to 2.4 min.", "BoltzTraP2, band interpolation and Boltzmann transport, 5 runs (6 atoms, 6 bands): from 11 s (70 irreducible k-points) to 52 s (2,400 irreducible k-points) on 4 vCPUs (AMD EPYC), summing to 1.7 min.", "BoltzTraP2, band interpolation and Boltzmann transport (6 atoms, 6 bands, 6,468 irreducible k-points): 4.2 min on 32 vCPUs (AMD EPYC).", "Together these used 3.0 vCPU-hours."]}}